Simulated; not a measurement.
{"formula": "Ag4V2O7", "space_group": "Pbca", "property": "a calculation that gave no result", "of": "relaxed structure and ground state", "method": {"name": "SCAN", "program": "VASP 6.6.1", "in_general": "The crystal is relaxed with density functional theory in VASP, a plane-wave PAW code, using SCAN, a meta-GGA functional, with spin. DFT starts from a learned potential's guess (PET-MAD or PET-OMat) where that lies near the starting structure, and from the starting structure too where the guess goes far. A few collinear magnetic orders are tried wherever a moment survives, and the relaxation keeps the starting symmetry unless such an order lowers it. All this is at 0 K, for perfectly ordered crystals, without zero-point energy, spin–orbit coupling, a Hubbard U or long-range dispersion forces. VASP gives the energies, forces and stresses, and our own optimiser moves the atoms and the cell, with the stress corrected for the finite cutoff."}, "notes": ["Its times may leave out other runs that it had begun."], "structure": {"relaxed_in": null, "starting_structure": "a measured one from the Crystallography Open Database", "before_relaxation": {"space_group": "Pbca", "cell": {"a": 10.89, "b": 13.925, "c": 18.82}, "sites": [["Ag", "8c", 0.0009, 0.1409, 0.0898], ["Ag", "8c", 0.0018, 0.6235, 0.9165], ["Ag", "8c", 0.0091, 0.1146, 0.4176], ["Ag", "8c", 0.009, 0.1303, 0.9141], ["Ag", "8c", 0.2228, 0.1011, 0.6733], ["Ag", "8c", 0.2485, 0.1221, 0.3294], ["Ag", "8c", 0.2493, 0.1295, 0.8355], ["Ag", "8c", 0.2488, 0.1576, 0.161], ["V", "8c", 0.0142, 0.7493, 0.743], ["V", "8c", 0.0174, 0.0166, 0.2421], ["V", "8c", 0.2451, 0.0032, 0.9981], ["V", "8c", 0.2446, 0.7291, 0.5012], ["O", "8c", 0.01, 0.0818, 0.7089], ["O", "8c", 0.032, 0.622, 0.2105], ["O", "8c", 0.065, 0.5067, 0.3347], ["O", "8c", 0.085, 0.74, 0.324], ["O", "8c", 0.095, 0.6945, 0.6786], ["O", "8c", 0.127, 0.6926, 0.0009], ["O", "8c", 0.132, 0.0846, 0.0049], ["O", "8c", 0.144, 0.2381, 0.7584], ["O", "8c", 0.159, 0.5031, 0.0694], ["O", "8c", 0.168, 0.232, 0.4251], ["O", "8c", 0.168, 0.6114, 0.5003], ["O", "8c", 0.172, 0.0289, 0.2271], ["O", "8c", 0.172, 0.2333, 0.5783], ["O", "8c", 0.179, 0.5078, 0.9175]]}}, "notes_on_the_results": {"notes": ["VASP ran short of memory."]}, "run_times": {"this_calculation": ["The learned potential PET-OMat, first guess at the structure, which DFT may not use (208 atoms): 1.9 min on 4 vCPUs (AMD EPYC).", "VASP, SCAN single point, out of memory, 4 runs (208 atoms, 2 k-points, spin-polarised, light settings): 2.6 to 4.7 h each on 32 vCPUs (AMD EPYC), summing to 13 h.", "VASP, check of an input that wasn't run, unfinished, 2 runs: 2 s each on 16 vCPUs (AMD EPYC).", "Together these used 425 vCPU-hours."]}}